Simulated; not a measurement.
{"material": "amorphous As₄₂Ge₁₃Se₄₅", "nominal_atomic_percent": {"As": 42.0, "Ge": 13.0, "Se": 45.0}, "how_its_cells_were_made": "A learned potential (a NEP) cooled 6 melts of about 100 atoms (starting temperature 1200 K) at 0.7 K/ps, under 0.3 GPa, and another, PET-MAD, annealed them. VASP, in r²SCAN+rVV10 without spin, then relaxed each glass's atoms and volume at 0 K. The melts were cooled under a load, which was chosen to bring six trial glasses near their measured densities. So fast a quench leaves more disorder than a real glass has, and the composition may really crystallise or unmix.", "cell": "Number 2 of 6. One cell's values scatter about the glass's.", "atoms_in_the_cell": {"As": 42, "Ge": 13, "Se": 45}, "structure": {"method": "A learned potential's quench, last relaxed in r²SCAN+rVV10 by our DFT code.", "cubic_cell_side_angstrom": 14.073, "positions_angstrom": {"As": [[0.93, 11.44, 10.04], [1.23, 13.4, 12.51], [4.3, 10.15, 11.05], [2.57, 0.53, 5.01], [5.9, 12.37, 0.79], [11.95, 2.36, 2.82], [2.55, 2.52, 3.36], [7.29, 7.68, 3.4], [9.78, 13.93, 12.78], [0.54, 8.05, 4.07], [5.35, 4.28, 7.46], [8.88, 11.66, 13.33], [8.64, 8.51, 5.36], [12.04, 13.26, 13.64], [0.03, 2.24, 9.84], [13.43, 9.68, 10.7], [12.95, 11.18, 2.6], [4.55, 12.64, 2.96], [11.96, 10.15, 4.72], [3.43, 6.71, 13.87], [13.37, 13.06, 9.17], [6.54, 4.53, 9.71], [5.59, 7.1, 12.65], [8.74, 0.57, 0.77], [11.33, 10.86, 11.2], [0.61, 1.41, 6.26], [3.13, 8.53, 1.59], [6.08, 2.61, 1.91], [0.89, 11.56, 3.87], [1.18, 0.5, 8.47], [9.81, 2.6, 1.72], [2.69, 9.91, 13.07], [11.25, 10.87, 13.66], [1.85, 3.45, 6.85], [11.07, 3.47, 5.9], [6.54, 8.74, 6.82], [9.83, 8.92, 10.8], [3.91, 12.49, 10.24], [3.72, 2.51, 8.22], [11.43, 2.01, 7.88], [8.59, 3.52, 5.56], [8.25, 11.98, 1.7]], "Ge": [[10.91, 6.87, 11.95], [9.62, 0.56, 7.06], [7.66, 9.52, 1.67], [5.28, 10.69, 6.0], [10.29, 5.23, 8.95], [12.92, 4.96, 0.31], [8.85, 1.81, 3.85], [12.69, 9.63, 8.39], [0.6, 2.59, 13.34], [3.09, 5.79, 4.94], [8.5, 6.25, 0.46], [1.9, 10.01, 8.22], [7.26, 12.18, 8.42]], "Se": [[9.49, 5.06, 12.75], [8.13, 6.31, 9.12], [5.68, 10.01, 0.37], [6.21, 5.67, 0.43], [4.31, 3.83, 4.31], [3.86, 6.17, 7.22], [10.03, 2.95, 9.57], [4.34, 0.88, 6.58], [2.35, 11.97, 2.03], [3.4, 8.66, 9.44], [9.57, 10.58, 4.54], [0.37, 4.22, 8.53], [12.43, 7.23, 13.73], [0.74, 5.66, 4.72], [6.22, 13.32, 10.23], [1.01, 0.6, 0.5], [9.04, 6.11, 2.78], [7.06, 9.84, 8.87], [1.17, 4.48, 0.56], [5.31, 10.5, 3.66], [12.18, 7.89, 3.91], [10.48, 8.73, 8.45], [6.69, 0.86, 3.46], [1.9, 2.42, 11.35], [7.66, 1.9, 7.05], [0.61, 11.21, 13.4], [8.9, 8.49, 13.97], [9.52, 12.87, 8.65], [6.7, 12.56, 6.18], [12.18, 5.91, 10.23], [12.78, 11.79, 7.22], [3.88, 1.69, 1.47], [12.35, 3.09, 12.99], [12.05, 4.76, 2.52], [3.65, 13.23, 12.54], [10.13, 14.06, 4.79], [1.78, 7.78, 12.49], [12.0, 13.43, 1.97], [6.96, 1.82, 13.82], [11.18, 5.65, 6.8], [0.78, 7.94, 1.68], [4.77, 5.73, 10.79], [3.13, 11.47, 6.78], [0.36, 8.38, 7.33], [3.81, 7.76, 3.92]]}}, "density": {"method": "The volume that VASP's r²SCAN+rVV10 gave after the learned potential's quench.", "known_error": "It was about 4% under the measured density in 32 chalcogenide glasses and films.", "g_per_cm3": 4.55}, "thermal_conductivity": {"method": "Calculated by the harmonic theory of Allen and Feldman, in r²SCAN+rVV10 without spin, by our plane-wave PAW DFT code. That relaxed the cell's atoms again at its volume, to 0.003 eV/Å, and found its force constants by perturbation theory, at 300 eV and Γ. They were interpolated to 4×4×4 wavevectors. The long-ranged forces of the Born charges are left out in this cell, where the filled and empty levels at that k-point, which may be a defect's, lie within 0.5 eV, and the levels there are smeared by 0.05 eV. A mode's diffusivity sums its couplings to the others by the heat flux, and we gave that sum's delta function a Gaussian's standard deviation of 0.41 meV, which is four spacings of the lower half of the modes. The modes have Bose–Einstein statistics, and the structure is frozen at every temperature. Anharmonicity, the long free paths of sound waves, any electrons' heat and a film's interfaces are left out.", "known_error": "It usually reads low, and it failed its check on changes. For about 35 chalcogenide glasses and films at room temperature, it gave a median of about 0.75 of the measured value, and 0.6 to 1.15 for eight in ten. Most bulk selenides read about 0.7, as did Ge₂Sb₂Te₅, the best-measured film, while one laboratory's films and two Te-rich glasses mostly read high. It followed the changes among bulk Ge–Ga–Se glasses, but among like tellurides it did worse than assuming none. Other temperatures are unchecked, and many such glasses soften or crystallise below 600 K.", "at_300_k_w_per_m_k": 0.166, "along_x_y_and_z_at_300_k_w_per_m_k": [0.188, 0.152, 0.159], "by_temperature_w_per_m_k": {"100 K": 0.149, "150 K": 0.159, "200 K": 0.163, "250 K": 0.165, "300 K": 0.166, "400 K": 0.168, "500 K": 0.168, "600 K": 0.169}}, "run_times": ["r²SCAN+rVV10 relaxation, perturbation theory and Allen–Feldman sums in our DFT code (100 atoms): 786 s on 16 vCPUs (AMD EPYC)."]}